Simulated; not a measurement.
{"formula": "Li10N3At", "space_group": "P-6m2", "property": "refractive index and optical absorption", "method": {"name": "r²SCAN by independent particles, moved to HSE06's gap, without excitons, local fields, phonons or spin–orbit coupling", "program": "dft", "known_error": "In our tests on 54 crystals with direct gaps over 1.2 eV, it missed the refractive index measured below the gap by 3% on average, while Abbe numbers were about a quarter too high, and absorption near the edge was often only half the measured."}, "notes": ["If p, d or f levels of At form a band edge, spin–orbit coupling mixes them, which can shrink the spread between polarisations.", "The onsets share the error of HSE06's gap. In our tests on 150 semiconductors to which it gave 1 to 4 eV, HSE06 missed the measured gap by 0.3 eV on average, and was up to about 1 eV too narrow in ionic ones.", "The remaining notes are on the crystal's structure and ground state.", "Nearly all the compounds of At from which the hull is built are copies of like elements' compounds, so a missing competing phase is likelier than usual.", "Spin–orbit coupling, left out unless a result names it, is strong in At. In our r²SCAN tests it raised four astatides' formation energies by 0.2 eV per At atom, lowered KAtF₄'s by as much, and narrowed the astatides' gaps by up to 0.9 eV.", "The gap in r²SCAN is typically 20 to 30% too narrow, by our tests."], "caution": "Some of these results are doubtful; see the notes after them.", "values": {"refractive_index_at_long_wavelengths": 2.22, "electronic_permittivity": 4.93, "refractive_index_at_589_nm": 2.43, "refractive_index_at_589_nm_by_polarisation": {"across c": 2.44, "along c": 2.4}, "birefringence_at_long_wavelengths": 0.001, "birefringence_at_589_nm": 0.043, "abbe_number": null, "onset_of_direct_absorption_at_1_per_μm_eV": 2.64, "onset_above_band_gap_eV": 0.26, "onset_of_direct_absorption_at_10_per_μm_eV": 3.09, "direct_absorption_at_589_nm_per_μm": 0, "efficiency_of_an_ideal_solar_cell_0.5_μm_thick_by_direct_absorption_percent": 8.7}, "structure": {"cell": {"a": 7.462, "c": 3.944}, "sites": [["Li", "1a", 0, 0, 0], ["Li", "3j", 0.1595, 0.8405, 0], ["Li", "3j", 0.554, 0.446, 0], ["Li", "3k", 0.8412, 0.1588, 0.5], ["N", "3j", 0.8424, 0.1576, 0], ["At", "1d", "1/3", "2/3", 0.5]], "relaxed_in": "r²SCAN", "starting_structure": "a guess, made by putting other elements into another crystal's structure, with its cell estimated from like compounds, by learned potentials and a fit to DFT's volumes"}, "ground_state": {"method": "r²SCAN", "program": "dft", "energy_above_hull_meV_per_atom": 0, "magnetic_order": "none"}, "notes_on_the_results": {"notes": ["Every transition is moved up by 0.47 eV, which makes the least direct gap 2.61 eV, as in HSE06. The band gap in HSE06 is 2.38 eV, and without phonons nothing is absorbed between the two.", "The transition across r²SCAN's least direct gap, at Γ, is allowed: its Kane energy 2|p|²/m is 3.65 eV, as a mean over polarisations (5.5 across c and 0.00 along c). That is summed over the 2 transitions within about 0.03 eV of the lowest.", "Some polarisation reaches 1 per μm at 2.62 eV, and at 3.09 eV all of them do, a spread of 0.46 eV. By axis, it is first reached at 2.62 eV across c and 3.09 eV along c.", "Up to 10 eV, the mean ε₂, smoothed by 0.1 eV, has peaks of 8.6 at 4.4 eV, 3.5 at 7.5 eV and 3.7 at 9.4 eV.", "The mean index rises by 0.2457 from 656 to 486 nm, for an Abbe number of 5.8, which doesn't count, since the crystal absorbs at or near those wavelengths.", "Sunlight (AM1.5G) offers 7.8 mA/cm² above the band gap of 2.38 eV, of which a film 500 nm thick on a mirror, with no reflection at its front, absorbs 4.6 by direct transitions. With only the radiative loss of a perfect absorber with that gap, a film's efficiency would be 8.7%.", "Spin–orbit coupling, which is left out, narrows the least direct gap by 0.19 eV, and may move the onsets by as much."]}, "run_times": {"this_property": ["HSE06 single point with band energies (14 atoms, 54 k-points, bands at 2 k-points): 24 s on 16 vCPUs (AMD EPYC).", "r²SCAN single point with independent-particle optics, 2 runs (14 atoms, 112 k-points): 9 s (1 k-point for the optics, 21 empty bands) and 5.1 min (42 empty bands, k·p interpolation between the k-points) on 4 vCPUs.", "Together these used 27 vCPU-minutes."]}}